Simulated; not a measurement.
{"formula": "KLaPo2", "space_group": "R-3m", "property": "spin–orbit splittings at the band edges", "method": {"name": "r²SCAN with spin–orbit coupling", "program": "dft", "known_error": "In our tests on 11 semiconductors with no atom heavier than tellurium, r²SCAN's split-off energies were typically 5% under the measured ones (in Carrier and Wei, arXiv:cond-mat/0403409), while its gaps are usually too narrow, and its spin splittings have had only one test against measurement (Sakano et al., arXiv:1205.3005)."}, "notes": ["The bands, and so the gap, were made self-consistent with spin–orbit coupling, with no atom moved.", "The crystal has an inversion, which with time reversal keeps every level twofold, so no band's spins are split.", "Coordinates of k are in the reciprocal axes of the conventional cell.", "The remaining notes are on the crystal's structure and ground state.", "Nearly all the compounds of Po from which the hull is built are copies of like elements' compounds, so a missing competing phase is likelier than usual.", "Without spin–orbit coupling, the gap in r²SCAN+rVV10 of a compound of Pb, Bi or Po can be far wider than the real one, as it is in PbTe and Bi₂Te₃.", "With spin–orbit coupling a gap in r²SCAN+rVV10 is usually too narrow, so it needn't be nearer the real one than the gap without."], "structure": {"cell": {"a": 4.772, "c": 24.775}, "sites": [["K", "3a", 0, 0, 0], ["La", "3b", 0, 0, 0.5], ["Po", "6c", 0, 0, 0.241]], "relaxed_in": "r²SCAN+rVV10", "starting_structure": "a guess, made by putting other elements into another crystal's structure, with its cell estimated from like compounds, by learned potentials and a fit to DFT's volumes"}, "values": {"r²SCAN_gap_without_the_coupling_eV": 1.72, "r²SCAN_gap_with_the_coupling_eV": 1.04, "valence_top_at": "Γ", "conduction_bottom_at": "zone-boundary point k = (0, 0.5, 1)", "valence_spin_splitting_meV": 0, "valence_spin_splitting_coefficient_α_eV_Å": 0, "conduction_spin_splitting_meV": 0, "conduction_spin_splitting_coefficient_α_eV_Å": 0}, "ground_state": {"method": "r²SCAN+rVV10", "program": "dft", "energy_above_hull_meV_per_atom": 0, "magnetic_order": "none"}, "notes_on_the_results": {"notes": ["Without the coupling, the valence edge at Γ has three levels within 241 meV. With it, the second pair of levels there lies 191 meV lower than the first, and the third 1.56 eV lower. The closest fit to one threefold level has a split-off energy of 1.46 eV. That doesn't count as a value, since without the coupling another level lies 1.28 eV lower, and the coupling here may be strong enough to mingle the two.", "Without the coupling, the conduction edge isn't a threefold level that lies clear of the other bands, so it gets no split-off energy."]}, "run_times": {"this_property": ["r²SCAN single point, 2 runs (4 atoms): 8 s (64 k-points) and 11 s (256 k-points) on 4 vCPUs (Intel Xeon).", "r²SCAN single point with band energies, 2 runs (4 atoms, 64 k-points): 7 s (bands at 13 k-points) and 15 s (bands at 48 k-points) on 4 vCPUs (Intel Xeon).", "r²SCAN+SOC single point with band energies (4 atoms, 64 k-points, with a search for the band edges over many further k-points): 44 s on 16 vCPUs (Intel Xeon).", "Together these used 14 vCPU-minutes."]}}